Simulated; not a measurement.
{"formula": "Ag3TaO4", "space_group": "C2/c", "property": "effective masses", "method": {"name": "r²SCAN without spin–orbit coupling or phonons, as the bare bands' conductivity masses, averaged over each edge's carriers at 300 K", "program": "The DFT code and BoltzTraP2 26.3.1"}, "notes": ["A carrier's mass is the harmonic mean over directions.", "The distance to the next band is the least at one k-point, among the states within 0.1 eV of the edge.", "Coordinates of k are in the reciprocal axes of the conventional cell.", "The remaining notes are on the crystal's structure and ground state.", "r²SCAN puts Cu's and Ag's filled d levels too high, so such a compound's gap is typically 0.8 to 1.5 eV too narrow, and can close."], "caution": "Some of these results are doubtful; see the notes after them.", "structure": {"cell": {"a": 10.091, "b": 5.103, "c": 10.666, "beta": 115.65}, "sites": [["Ag", "4a", 0, 0, 0], ["Ag", "8f", 0.2304, 0.4526, 0.0875], ["Ta", "4e", 0, 0.5198, 0.25], ["O", "8f", 0.0866, 0.3093, 0.4085], ["O", "8f", 0.1389, 0.2704, 0.7289]], "relaxed_in": "r²SCAN", "starting_structure": "a calculated one from the Open Quantum Materials Database"}, "values": {"electron_mass_mₑ": 1.4, "electron_masses_by_direction_mₑ": {"at 3° from [101]": 0.96, "at 7° from [10−1]": 1.9, "along b": 2.0}, "electron_density_of_states_mass_mₑ": 1.7, "effective_density_of_conduction_states_at_300_K_per_cm3": 5.3e+19, "conduction_bottom_at": "Γ", "distance_to_the_next_conduction_band_eV": 0.96, "hole_mass_mₑ": 1.8, "hole_masses_by_direction_mₑ": {"at 8° from the normal to the ab plane": 1.0, "at 8° from a": 1.9, "along b": 8.9}, "hole_density_of_states_mass_mₑ": 3.6, "effective_density_of_valence_states_at_300_K_per_cm3": 1.7e+20, "valence_top_at": "near k = (1, 0.14, 0)", "distance_to_the_next_valence_band_eV": 0.14}, "ground_state": {"method": "r²SCAN", "program": "dft", "energy_above_hull_meV_per_atom": 88, "magnetic_order": "none"}, "notes_on_the_results": {"notes": ["The gap of these bands, 1.10 eV, is well under HSE06's with spin–orbit coupling, 1.93, so their edges may be other states than the real ones, or have other shapes."], "on_the_method": {"known_error": "These bands' gap is far from HSE06's, which our tests don't cover, and a light band's mass can then be off by a factor of two or more."}}, "run_times": {"this_property": ["r²SCAN single point with band energies, 5 runs (16 atoms, 50 k-points): from 10 s (bands at 69 k-points) to 20 s (bands at 320 k-points) on 16 vCPUs (AMD EPYC), summing to 79 s.", "r²SCAN single point with band energies, 2 runs (16 atoms, 50 k-points): 13 s (bands at 5 k-points) and 13 s (bands at 1 k-point) on 4 vCPUs (AMD EPYC).", "BoltzTraP2, band interpolation and Boltzmann transport (16 atoms, 4 bands, 598 irreducible k-points): 24 s on 4 vCPUs (Intel Xeon).", "Together these used 24 vCPU-minutes."]}}